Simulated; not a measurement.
{"formula": "KYbW2O8", "space_group": "C2/c", "property": "a calculation that gave no result", "of": "the optical frequencies, with the atoms that move in each", "method": {"name": "lattice dynamics at Γ, starting from the crystal as relaxed in PBE+U (U = 6.2 eV on W)", "program": "our DFT code", "in_general": "The harmonic frequencies at the zone centre of the primitive cell are calculated in the ground state's own method and magnetic order, for a metal or an insulator. They leave out the longitudinal shift, anharmonicity and the rest of the zone, so they can't show that a crystal is stable. Against 15 or more crystals' measurements, r²SCAN's and HSE06's highest frequency was typically 2 or 3% off, more if soft. Our DFT code gives the force constants, or VASP the forces on displaced atoms, from which our own scripts take them. The scripts impose the crystal's symmetry and the acoustic sum rule, and find the modes."}, "notes": ["Its times may leave out other runs that it had begun."], "structure": {"cell": {"a": 10.895, "b": 10.493, "c": 7.555, "beta": 131.23}, "sites": [["K", "4e", 0, 0.2059, 0.25], ["Yb", "4e", 0, 0.7752, 0.25], ["W", "8f", 0.197, 0.5013, 0.7318], ["O", "8f", 0.0182, 0.3911, 0.9641], ["O", "8f", 0.1332, 0.0918, 0.6925], ["O", "8f", 0.1913, 0.4283, 0.4453], ["O", "8f", 0.2121, 0.152, 0.1193]], "relaxed_in": "PBE+U (U = 6.2 eV on W)", "starting_structure": "a calculated one from the Materials Project"}, "notes_on_the_results": {"notes": ["The electrons, or their response, did not reach self-consistency."]}, "run_times": {"this_calculation": ["Our DFT code, PBE+U DFPT Γ-point phonons with their ground state, with its SCF unconverged (24 atoms, 288 k-points, spin-polarised): 15 min on 16 vCPUs (Intel Xeon).", "Our DFT code, PBE+U DFPT Γ-point phonons with their ground state, with its SCF unconverged (24 atoms, 288 k-points, spin-polarised): 10 min on 32 vCPUs (AMD EPYC).", "Together these used 9.4 vCPU-hours."]}}